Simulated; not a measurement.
{"formula": "GeTe", "space_group": "Fm-3m", "property": "relaxed structure and ground state", "method": {"name": "r²SCAN+rVV10", "program": "dft", "spin_orbit_shift_from": {"band gap": "r²SCAN+rVV10+SOC", "formation energy": "r²SCAN+rVV10+SOC"}, "in_general": "The crystal is relaxed with density functional theory in a plane-wave PAW code, using r²SCAN+rVV10, with spin. That is r²SCAN, a meta-GGA functional, with the nonlocal rVV10 term for dispersion forces. DFT starts from a learned potential's guess (PET-MAD or PET-OMat) where that lies near the starting structure, and from the starting structure too where the guess goes far. A few collinear magnetic orders are tried wherever a moment survives, and the relaxation keeps the starting symmetry unless such an order lowers it. All this is at 0 K, for perfectly ordered crystals, without zero-point energy, spin–orbit coupling or a Hubbard U.", "caveats": ["At room temperature the crystal is rhombohedral, so a measurement may be of that form and not of this one."]}, "values": {"volume_Å3_per_atom": 26.26, "density_g_per_cm3": 6.33, "formation_energy_eV_per_atom": -0.02, "cohesive_energy_eV_per_atom": 3.3, "band_gap_eV": 0.12, "least_direct_gap_eV": 0.12, "formation_energy_with_spin_orbit_eV_per_atom": -0.011, "band_gap_with_spin_orbit_eV": 0.0, "magnetic_order": "none"}, "structure": {"cell": {"a": 5.945}, "sites": [["Ge", "4a", 0, 0, 0], ["Te", "4b", 0.5, 0.5, 0.5]], "relaxed_in": "r²SCAN+rVV10", "starting_structure": "a calculated one from the Materials Project", "before_relaxation": {"space_group": "Fm-3m", "cell": {"a": 6.009}, "sites": [["Ge", "4a", 0, 0, 0], ["Te", "4b", 0.5, 0.5, 0.5]]}}, "notes_on_the_results": {"notes": ["Relaxed GeTe: space group Fm-3m, 2 atoms in the primitive cell, 26.26 Å³ per atom, 6.33 g/cm³", "Neighbours: Ge has 6 Te at 2.97 Å [GeTe₆ octahedron]. Te has 6 Ge at 2.97 Å.", "Formation energy: −0.020 eV per atom, from Ge (space group Fd-3m) and trigonal Te (space group P3_121).", "Magnetism: no moments survive from a start with parallel spins.", "Band gap (r²SCAN+rVV10): 0.12 eV, direct, at L.", "Band gap in r²SCAN+rVV10, with spin–orbit coupling: none, as the valence and conduction bands touch. Without it the gap is 0.12 eV.", "In r²SCAN+rVV10 the coupling raises the formation energy by 0.009 eV per atom, to −0.011."]}, "run_times": {"this_calculation": ["r²SCAN+rVV10 single point, 3 runs (2 atoms): from 4 s (6×6×6 k-mesh) to 6 s (6×6×6 k-mesh, spin-polarised) on 4 vCPUs (Intel Xeon), summing to 15 s.", "r²SCAN+rVV10 relaxation (2 atoms, 7×7×7 k-mesh, 4 steps): 19 s on 4 vCPUs (Intel Xeon).", "r²SCAN+rVV10 single point with band energies, 6 runs (2 atoms, 432 k-points): from 3 s (bands at 34 k-points) to 5 s (bands at 7 k-points) on 4 vCPUs, summing to 23 s.", "r²SCAN+rVV10+SOC single point with band energies (2 atoms, 6×6×6 k-mesh, bands at 9 k-points): 13 s on 4 vCPUs (Intel Xeon).", "Together these used 4.7 vCPU-minutes."]}}